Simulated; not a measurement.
{"formula": "Cu2MnTiS4", "space_group": "I-42m", "property": "electronic permittivity and Born charges", "method": {"name": "HSE06 perturbation theory, with the ions held, on the structure from r²SCAN, in its magnetic order and averaged over that order's domains", "program": "dft", "known_error": "In our tests of HSE06 on 15 magnetic insulators, beside four in which it gave no value or didn't finish, the electronic permittivity was typically 6% from the measured one, and no crystal's mean error was much over 10%, except in two compounds of Eu, whose values were 20 and 51% too high."}, "notes": ["The indices and the reflectance, at normal incidence, hold well below the gap and above the vibrations, and the polarisability is by Clausius and Mossotti's relation. A single permittivity is a mean over directions, and the single index and the reflectance follow from the mean electronic permittivity. The principal indices are listed lowest first, and the birefringence is their spread.", "Tensors have x along a and y in the plane of a and b, and a Born tensor is that of the atom at its site's listed position, with a row for each direction of the field.", "The structure's stability wasn't tested in HSE06.", "The remaining notes are on the crystal's structure and ground state.", "r²SCAN can choose the wrong magnetic order, or give one to a crystal that really has none."], "caution": "Some of these results are doubtful; see the notes after them.", "values": {"electronic_permittivity": 7.84, "refractive_index": 2.8, "principal_refractive_indices": [2.753, 2.753, 2.89], "birefringence": 0.137, "reflectance_below_the_gap": 0.224, "electronic_polarisability_Å3_per_formula_unit": 25.6, "electronic_permittivity_tensor": [[7.58, 0, 0], [0, 7.58, 0], [0, 0, 8.35]], "born_charges_e": [{"site": "Cu", "mean": 0.72, "tensor": [[0.68, -0.08, 0], [0.08, 0.68, 0], [0, 0, 0.8]]}, {"site": "Mn", "mean": 2.15, "tensor": [[2.49, 0, 0], [0, 2.49, 0], [0, 0, 1.48]]}, {"site": "Ti", "mean": 3.9, "tensor": [[3.69, 0, 0], [0, 3.69, 0], [0, 0, 4.32]]}, {"site": "S", "mean": -1.87, "tensor": [[-1.88, -1.0, 0.5], [-1.0, -1.88, 0.5], [0.71, 0.71, -1.85]]}]}, "structure": {"cell": {"a": 5.406, "c": 10.54}, "sites": [["Cu", "4d", 0, 0.5, 0.25], ["Mn", "2a", 0, 0, 0], ["Ti", "2b", 0, 0, 0.5], ["S", "8i", 0.2414, 0.2414, 0.3708]], "relaxed_in": "r²SCAN", "starting_structure": "a calculated one from the Alexandria database"}, "ground_state": {"method": "r²SCAN", "program": "dft", "energy_above_hull_meV_per_atom": 36, "magnetic_order": "antiferromagnetic"}, "notes_on_the_results": {"notes": ["Where the gap without exact exchange is narrow or closed, as it is here, HSE06's electronic permittivity can be far off.", "The remaining notes are on the crystal's structure and ground state.", "Without a U, the gap in r²SCAN of a compound with moments on an open d shell can be several times too narrow."]}, "run_times": {"this_property": ["HSE06 single point (16 atoms, 36 k-points, spin-polarised): 79 s on 16 vCPUs (Intel Xeon).", "HSE06 DFPT permittivity and Born charges with their ground state (16 atoms, 36 k-points, further k-points of its own for the field's response, spin-polarised): 11 min on 32 vCPUs (Intel Xeon).", "Together these used 6.5 vCPU-hours."]}}